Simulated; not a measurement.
{"formula": "HgZnSe2", "space_group": "Pmn2_1", "property": "lattice thermal conductivity", "of": {"temperature_K": 300}, "method": {"name": "the phonons' Boltzmann equation with three-phonon, four-phonon and isotope scattering, and wave-like tunnelling between branches, on forces from r²SCAN+rVV10", "program": "The DFT code, phono3py 4.13 and FourPhonon 1.3, with our own scripts for the force constants", "known_error": "In our test of r²SCAN near 300 K on 7 crystals with such strongly damped phonons, it was typically a factor of 1.4 from the measured value, and mostly too low."}, "notes": ["Hg and Zn are ordered here on sites with like surroundings, over which a real sample may mix them at random. The conductivity is the ordered model's. Scattering by disorder is left out, so the disordered alloy's may be several times lower, above all where it mixes unlike masses.", "The conductivity is a mean over directions, for the perfect lattice as it is at 0 K, whether or not that survives to this temperature.", "The force constants were fitted to the forces in 178 randomly displaced supercells, with Born charges found by perturbation theory with r²SCAN.", "The strongest bonds set the cubic forces' share, which says little of a loosely held atom.", "The carriers' medians are weighted by the heat that each mode carries, and that of the free path needn't be the product of the other two. These medians follow whichever modes still carry the heat, so more scattering can raise them.", "The carriers' speed along a direction is only its part that way, and the figures that name no direction are of the mean.", "Branches are counted from the lowest at each wavevector.", "The phonons' mesh has 1,377 wavevectors, and a listed mode's share of the heat is that of all its equivalent wavevectors together. The modes nearest Γ also stand for the longer waves that the mesh misses, so their shares, and those of the lowest frequencies, depend on the mesh. The four-phonon rates are sampled at random, so the lifetime and share of a mode that is scattered mostly that way can be far off.", "Tunnelling between branches is in the conductivity, and is left out of the shares of the heat and of the medians.", "An element's sites are numbered in the order in which the structure lists them.", "Wavevectors q are in the reciprocal axes of the conventional cell.", "The values leave out spin–orbit coupling."], "caution": "Some of these results are doubtful; see the notes after them.", "structure": {"cell": {"a": 4.126, "b": 7.275, "c": 6.785}, "sites": [["Hg", "2a", 0, 0.0999, 0], ["Zn", "2a", 0, 0.4208, 0.4967], ["Se", "2a", 0, 0.1036, 0.6089], ["Se", "2a", 0, 0.4406, 0.134]], "relaxed_in": "r²SCAN+rVV10", "starting_structure": "a calculated one from the Alexandria database"}, "values": {"conductivity_W_per_m_K": 1.0, "conductivity_by_axis_W_per_m_K": {"a": 1.4, "b": 0.61, "c": 0.99}, "isotopically_pure_conductivity_W_per_m_K": 1.0, "conductivity_in_100_nm_grains_W_per_m_K": 0.87, "conductivity_by_axis_within_one_100_nm_grain_W_per_m_K": {"a": 1.2, "b": 0.53, "c": 0.87}, "frequency_below_which_heat_is_carried_in_100_nm_grains_cm-1": {"50%": 67, "90%": 102}, "percent_of_heat_by_the_lowest_three_branches_in_100_nm_grains": 15, "lattice_thermal_diffusivity_mm2_per_s": 0.64, "isochoric_heat_capacity_MJ_per_m3_K": 1.56, "heat_carriers": {"median_free_path_nm": 7.5, "median_speed_km_per_s": 1.5, "median_lifetime_ps": 4.3, "percent_of_heat_capacity_that_carries_half_the_heat": 2.5}, "heat_carriers_along_the_best_direction": {"median_speed_km_per_s": 1.4, "median_lifetime_ps": 4.4, "percent_of_heat_capacity_that_carries_half_the_heat": 1.8}, "heat_carriers_along_the_worst_direction": {"median_speed_km_per_s": 0.96, "median_lifetime_ps": 4.1, "percent_of_heat_capacity_that_carries_half_the_heat": 1.1}, "frequency_below_which_heat_is_carried_cm-1": {"50%": 64, "90%": 100}, "percent_of_heat_by_frequency_cm-1": {"0 to 20": 17, "20 to 40": 15, "40 to 60": 13, "60 to 80": 26, "80 to 100": 18, "100 to 120": 5, "120 to 140": 1, "over 140": 4}, "percent_of_heat_by_branch": {"1": 8, "2": 7, "3": 4, "4": 11, "5": 5, "6": 4, "7 to 24": 61}, "modes_that_carry_the_most_heat": [{"branch": 1, "at": "q = (1/17, 0, 0)", "equivalent_wavevectors": 2, "frequency_cm-1": 7, "speed_km_per_s": 1.5, "lifetime_ps": 170, "percent_of_heat": 2.3}, {"branch": 4, "at": "q = (0, 0, 1/9)", "equivalent_wavevectors": 2, "frequency_cm-1": 20, "speed_km_per_s": 3.2, "lifetime_ps": 32, "percent_of_heat": 2.2}, {"branch": 4, "at": "q = (0, 1/9, 0)", "equivalent_wavevectors": 2, "frequency_cm-1": 18, "speed_km_per_s": 3.3, "lifetime_ps": 31, "percent_of_heat": 2.1}, {"branch": 4, "at": "q = (1/17, 0, 0)", "equivalent_wavevectors": 2, "frequency_cm-1": 16, "speed_km_per_s": 3.0, "lifetime_ps": 30, "percent_of_heat": 1.5}, {"branch": 4, "at": "q = (0, 1/9, 1/9)", "equivalent_wavevectors": 4, "frequency_cm-1": 25, "speed_km_per_s": 2.8, "lifetime_ps": 15, "percent_of_heat": 1.2}, {"branch": 1, "at": "q = (1/17, 1/9, 0)", "equivalent_wavevectors": 4, "frequency_cm-1": 10, "speed_km_per_s": 1.4, "lifetime_ps": 59, "percent_of_heat": 1.2}, {"branch": 4, "at": "q = (1/17, 0, 1/9)", "equivalent_wavevectors": 4, "frequency_cm-1": 22, "speed_km_per_s": 2.2, "lifetime_ps": 18, "percent_of_heat": 1.0}, {"branch": 2, "at": "q = (1/17, 0, 0)", "equivalent_wavevectors": 2, "frequency_cm-1": 8, "speed_km_per_s": 1.6, "lifetime_ps": 62, "percent_of_heat": 0.9}], "heat_capacity_weighted_anharmonic_linewidth_percent_of_frequency": 5.7, "that_linewidth_without_four_phonon_scattering_percent": 3.7, "cubic_forces_at_classical_thermal_displacements_percent_of_harmonic": 24, "four_phonon_percent_of_heat_carrying_phonons_scattering": 36, "tunnelling_percent_of_conductivity": 11}, "ground_state": {"method": "r²SCAN+rVV10", "program": "dft", "energy_above_hull_meV_per_atom": 33, "magnetic_order": "none"}, "notes_on_the_results": {"notes": ["The conductivity would be 70% higher without four-phonon scattering, and 2% lower in the relaxation-time approximation.", "Our own correction for the longest sound waves, which phono3py's mesh samples poorly, gives 6% of the conductivity.", "The grains' walls are taken to scatter every phonon. The conductivity in grains includes 0.11 W/(m K) of tunnelling, which was calculated again with the walls' scattering added to the modes' widths. The values by axis within one grain include tunnelling.", "Tunnelling isn't calculated again for the mean values without four-phonon scattering and with one isotope of each element, but is held at 0.11 W/(m K).", "By the fitted force constants, the lowest optical mode at Γ is 11 cm⁻¹, moving the atoms mostly along a, with 84% of its kinetic energy on Hg and 16% on Se (16% on Se1); and the lowest mode of the waves that double the cell, at q = (0, 1/2, 0), is 15 cm⁻¹, moving the atoms mostly along a, with 85% of its kinetic energy on Hg and 15% on Se (15% on Se1). Under 40 cm⁻¹ the fit can be off by tens of cm⁻¹, and can hide a weak instability. A mode can be low because its atoms are heavy, so these shares needn't show which atom is held most loosely.", "At 300 K its phonons are strongly damped. Heat then also shifts their frequencies, which is left out, and can change the value by a third or more.", "A separate calculation of its harmonic spectrum, by frozen waves, found no imaginary mode at its own wavevectors.", "The remaining notes are on the crystal's structure and ground state.", "Another structure of this formula, one from Alexandria in space group I-42d, lies 17 meV per atom below the crystal.", "In r²SCAN+rVV10, a gap as narrow as this crystal's is often half the real one, or less."]}, "run_times": {"this_property": ["Drawing of randomly displaced supercells: 1 s on 4 vCPUs (AMD EPYC).", "r²SCAN+rVV10 single point, 182 runs: from 14 s (24 atoms, 3×3×3 k-mesh) to 69 s (40 atoms, 3×3×3 k-mesh) on 16 vCPUs, summing to 78 min.", "r²SCAN DFPT permittivity and Born charges with their ground state (8 atoms, 180 k-points, further k-points of its own for the field's response): 52 s on 16 vCPUs (AMD EPYC).", "phono3py and FourPhonon, phonon Boltzmann transport with three-phonon scattering and randomly sampled four-phonon processes, after a fit of force constants to given forces (8 atoms, 1,377 three-phonon q-points): 5.0 min on 16 vCPUs (Intel Xeon).", "Together these used 22 vCPU-hours."]}}